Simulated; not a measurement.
{"formula": "HgRh2Se4", "space_group": "Fd-3m", "property": "point defect", "of": {"defect": "Se vacancy"}, "method": {"name": "HSE06 supercell at one k-point, with the atoms held where r²SCAN left them after a search in PBEsol, and corrected for its size", "program": "VASP 6.6.1, with our DFT code for the band gap and the permittivities, and pydefect 0.10.1 for the correction", "known_error": "Seven anion vacancies' levels were 0.5 eV from measured ones on average."}, "notes": ["Charges from +2 to 0 were calculated, in a supercell of 56 atoms whose images lie 10.7 Å apart. There, at one mean-value k-point, away from Γ, VASP relaxed eight defect structures with PBEsol, and then, with r²SCAN, the best at each charge that the defect held. A relaxation stops, often at its first step in the second functional, once it is predicted to gain under 4 meV more in the first or 8 meV in the second, and that gain is counted. One that runs out of steps may have up to 50 meV left. The size correction (after Kumagai and Oba) uses a static permittivity of 19.0, from our DFT code's perturbation theory with r²SCAN. That functional gives this crystal a direct gap of only 0.50 eV, so the permittivity is a rough one, from a coarse k-mesh that avoids the points of high symmetry.", "Only the nearest neighbours are listed, so longer bonds may be left out."], "caution": "Some of these results are doubtful; see the notes after them.", "structure": {"origin_choice": 2, "cell": {"a": 10.717}, "sites": [["Hg", "8a", 0.125, 0.125, 0.125], ["Rh", "16d", 0.5, 0.5, 0.5], ["Se", "32e", 0.268, 0.268, 0.268]], "relaxed_in": "r²SCAN", "starting_structure": "a calculated one, made by putting other elements into a structure from the Materials Project or the Crystallography Open Database and relaxing it with the learned potential PET-OMat"}, "values": {"host_band_gap_eV": 0.95, "stable_charges": [0], "further_charges_may_be_stable": true, "transition_levels": []}, "ground_state": {"method": "r²SCAN", "program": "our DFT code", "energy_above_hull_meV_per_atom": 2, "magnetic_order": "none"}, "notes_on_the_results": {"notes": ["VASP then ran HSE06 on one of the defect's structures and on the perfect cell, with the atoms held. Those are the states that were stable in r²SCAN or might become so, and the hybrid hasn't tested any other charge. The valence-band top is the perfect cell's highest level, moved by r²SCAN's step from its k-point to the true top, and the gap of 1.0 eV is HSE06's by our DFT code. These values leave out spin–orbit coupling, which narrows the ground state's gap by 0.09 eV.", "The defect is neutral at every Fermi level, with no level found in the gap. No positive state was found to be stable in the gap. No negative state was found to be stable in the gap.", "Counting from the valence-band top, the study from r²SCAN's energies, in the same gap, has no level in the gap.", "At a charge of 0, one Hg atom nearby moves 1.9 Å towards the site, and then has 3 Rh at 2.87 to 2.91 Å.", "No run was made at a negative charge, since the search stops where PBEsol shows no level of the defect's own for more electrons, so such a state isn't ruled out.", "The remaining notes are on the crystal's structure and ground state.", "In r²SCAN, a gap as narrow as this crystal's is often half the real one, or less."]}, "run_times": {"this_property": ["Our DFT code, r²SCAN single point (14 atoms, 3×3×3 k-mesh): 9 s on 4 vCPUs (Intel Xeon).", "Our DFT code, HSE06 single point with band energies (14 atoms, 4×4×4 k-mesh, bands at 2 k-points): 2.0 min on 16 vCPUs (Intel Xeon).", "Our DFT code, HSE06 single point (14 atoms, 4×4×4 k-mesh): 22 s on 16 vCPUs (AMD EPYC).", "Our DFT code, r²SCAN single point with band energies (14 atoms, 4×4×4 k-mesh, bands at 4 k-points): 17 s on 4 vCPUs (Intel Xeon).", "Our DFT code, r²SCAN DFPT permittivity and Born charges with their ground state (14 atoms, 3×3×3 k-mesh): 8.6 min on 4 vCPUs (Intel Xeon).", "Our DFT code, r²SCAN DFPT Γ-point phonons with their ground state (14 atoms, 3×3×3 k-mesh): 14 min on 16 vCPUs (Intel Xeon).", "pydefect, finite-size charge corrections, 7 runs: 2 to 3 s each on 4 vCPUs, summing to 17 s.", "Its runs, timed or not, include those on the perfect crystal, and the semilocal search for the defect's structures."]}}